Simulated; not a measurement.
{"formula": "TiTa2W3", "space_group": "P4/mmm", "property": "electric field gradients and quadrupole couplings", "method": {"name": "r²SCAN", "program": "dft", "known_error": "In our tests on 74 crystals, 83 quadrupole couplings of various elements lay typically 10% from the measured ones, and within 25% four times in five, though small ones can be far off."}, "notes": ["The gradients are for atoms at rest. Vzz is the tensor's principal value of largest size. A coupling is the size of eQVzz/h, for the isotope's tabulated quadrupole moment Q (Stone, IAEA, INDC(NDS)-0833, 2021). A site's number counts its element's sites in the structure's order.", "Spin–orbit coupling is left out, which can move the gradients at and beside Ta and W. In our tests it moved some heavy elements' by next to nothing, and Bi's in Bi₂Se₃ by over half.", "We haven't compared a gradient at W1 and W2 with measurement, so the known error doesn't cover it."], "caution": "Some of these results are doubtful; see the notes after them.", "values": {"sites": {"Ti": {"Vzz_1e21_V_per_m2": 0.39, "asymmetry": 0.0, "Vzz_axis": "along c", "isotope": "49Ti", "quadrupole_coupling_size_MHz": 2.31, "highest_NQR_line_MHz": 0.495}, "Ta": {"Vzz_1e21_V_per_m2": -1.02, "asymmetry": 0.0, "isotope": "181Ta", "quadrupole_coupling_size_MHz": 78.0, "highest_NQR_line_MHz": 16.7}, "W1": {"Vzz_1e21_V_per_m2": -0.46, "asymmetry": 0.0}, "W2": {"Vzz_1e21_V_per_m2": -1.22, "asymmetry": 0.0}}}, "structure": {"cell": {"a": 3.216, "c": 9.582}, "sites": [["Ti", "1a", 0, 0, 0], ["Ta", "2g", 0, 0, 0.3309], ["W", "1d", 0.5, 0.5, 0.5], ["W", "2h", 0.5, 0.5, 0.1644]], "relaxed_in": "r²SCAN", "starting_structure": "a calculated one from the Alexandria database"}, "ground_state": {"method": "r²SCAN", "program": "dft", "energy_above_hull_meV_per_atom": 84, "magnetic_order": "none"}, "notes_on_the_results": {"notes": ["At Ta, W1 and W2, a coarser mesh of k-points may change the gradient by up to a quarter, or by 0.04 × 10²¹ V/m² where it is small."]}, "run_times": {"this_property": ["r²SCAN single point with electric field gradients (6 atoms, 3,888 k-points): 12 s on 16 vCPUs (AMD EPYC).", "r²SCAN single point with electric field gradients (6 atoms, 1,960 k-points): 16 s on 4 vCPUs (AMD EPYC).", "Together these used 4.3 vCPU-minutes."]}}